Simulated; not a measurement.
{"formula": "La2Co3Ru", "space_group": "Cm", "property": "magnetocrystalline anisotropy and orbital moments", "method": {"name": "r²SCAN with spin–orbit coupling, in the projected form, by second variation, summed by tetrahedra, without the spins' canting", "program": "dft", "known_error": "On 20 ferromagnetic metals in our tests, given their measured structures and orders, it had the measured easy direction for 16 and the anisotropy constant within a factor of two for 10, but another order can reverse its sign. r²SCAN has no unique form for spins that can tilt. On 60 random magnets with small cells, in the DFT code but with smearing, older PAW data and coarser k-meshes, the spin–orbit part in its multicollinear form, which we trust less, differed from the projected form's by a median of 21%, and had the other sign for 6."}, "notes": ["The remaining notes are on the crystal's structure and ground state.", "The crystal's structure is within 0.1 Å of space group C2/m.", "r²SCAN puts the magnetic metals Cr, Fe and Co too low in energy beside many of their compounds, so one that has been made can seem unstable, most of all where that element is among its competing phases.", "r²SCAN can give a metal moments that are too large, or that the real one lacks, and can choose the wrong order."], "caution": "The crystal's structure or ground state is in some doubt; see the notes after the results.", "values": {"anisotropy_constant_MJ_per_m3": 0.27, "anisotropy_energy_meV_per_magnetic_atom": 0.06, "easy_axis": "[0.33 0 1]", "hard_axis": "[1 0 −0.11]", "direction_is_clear_of_the_k_point_error": true, "orbital_moments_μB": {"spins along [0.33 0 1]": {"La2": 0.0, "La1": -0.009, "Co1": 0.064, "Co2": 0.082, "Ru": 0.029}, "spins along b": {"La2": -0.004, "La1": -0.009, "Co1": 0.087, "Co2": 0.076, "Ru": 0.02}}}, "structure": {"cell": {"a": 9.09, "b": 5.011, "c": 5.389, "beta": 120.39}, "sites": [["La", "2a", 0, 0, 0], ["La", "2a", 0.2459, 0, 0.7177], ["Co", "2a", 0.6167, 0, 0.8445], ["Co", "4b", 0.3728, 0.2513, 0.3566], ["Ru", "2a", 0.623, 0, 0.3516]], "relaxed_in": "r²SCAN", "starting_structure": "a guess, made by putting other elements into a known structure and scaling its cell"}, "ground_state": {"method": "r²SCAN", "program": "dft", "energy_above_hull_meV_per_atom": 151, "magnetic_order": "antiferromagnetic"}, "notes_on_the_results": {"notes": ["In the calculated order, spins are parallel out to 2.52 Å, and opposed in all of the Co1–Co2 pairs at 2.74 Å and in none at 2.84 Å. An element's sites are numbered as they come in the structure. The real crystal's pattern can be another.", "Spin–orbit coupling is added to the collinear state by second variation. In r²SCAN the spin moments within atomic spheres are La2 ±0.04, La1 ±0.13, Co1 ±1.58, Co2 ±1.70, Ru ±0.60 μB. The magnetic atoms are taken to be those of Co1 and Co2.", "The easiest direction is [0.33 0 1]. Spins along b cost 0.060 meV per magnetic atom more, and along [1 0 −0.11], the hardest, 0.125. The barrier between the first two is K = 0.274 MJ/m³, to within about 0.016 from the k-points and how they are summed.", "In meV per magnetic atom, the energy along b less that along [0.33 0 1] is made of +0.095 from spin–orbit coupling in second variation with smearing, −0.004 from removing the smearing and −0.031 from the dipolar fields between the atoms (without a sample's shape). Half the change in each element's spin–orbit energy is La +0.021, Co +0.079, Ru −0.004. That splits what two elements cause together equally between them, and would add up to the first part if second order were exact.", "Orbital moments are means over a site's atoms, projected on orthogonalised (Löwdin) atomic orbitals, in second variation, and positive where parallel to the atom's spin.", "The dipolar part is summed over the spin density of the run without spin–orbit coupling. It leaves out each atom's field on itself, taking an atom to be all the points that lie nearest to it. With touching spheres as the atoms, it would be −0.030 meV per magnetic atom, in place of −0.031.", "In its projected form, r²SCAN sees the spin density only along the direction that is being tested, so a tilt of the spins away from that direction has no exchange field. Symmetry lets the spins cant when they lie along some of these directions. The projected form leaves out the energy of that canting, which can exceed the whole anisotropy, and reverse its sign.", "The finest k-mesh has 1,536 points. The directions' energies are summed on it by tetrahedra, which have no smearing but converge more slowly with the k-mesh. The density, the spin and orbital moments and the elements' shares have a Gaussian smearing of 0.1 eV. The PAW data and the cutoff, of 561 eV, are the defaults of the DFT code.", "The anisotropy is for 0 K, and includes the dipolar energy. We haven't tested the orbital moments against measurements. The anisotropy belongs to the distorted crystal, and can be quite different in space group R-3m, with which the relaxation began.", "The remaining notes are on the crystal's structure and ground state.", "The crystal's relaxation began in space group R-3m with 6 atoms in the primitive cell, and didn't keep that symmetry.", "Against the structure on which the magnetic orders were first compared, the lowest one's relaxation strains the crystal by up to 7.9% and shifts atoms by up to 0.07 Å."]}, "run_times": {"this_property": ["r²SCAN single point (12 atoms, 192 k-points, spin-polarised): 31 s on 8 vCPUs (Intel Xeon).", "NumPy and SciPy, dipolar sum over the spin density: 4 s on 8 vCPUs (Intel Xeon).", "r²SCAN single point with force-theorem magnetic anisotropy, continued from the converged state (12 atoms, 192 k-points, 1,536-point k-mesh for the non-self-consistent bands, spin-polarised): 11 min on 8 vCPUs (Intel Xeon).", "Together these used 94 vCPU-minutes."]}}